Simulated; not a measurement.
{"material": "amorphous Al₀.₈Nb₀.₂O₁.₇ on GaN", "family": "amorphous insulators on GaN and silicon carbide", "design": {"channel": "GaN", "host": "Al", "guest": "Nb", "share": 0.2, "nitrogen": 0}, "what": "one periodic stack of amorphous Al₀.₈Nb₀.₂O₁.₇ and GaN(0001), with two interfaces", "formula": "Al37Ga120Nb9H18N120O87", "method": "Quenched from the melt with the learned potential PET-MAD, and partly relaxed in r²SCAN with the channel's inner planes held. The barriers use this stack's line-up, HSE06 edges for the channel, and dielectric-dependent PBE0 edges for the vibrating glass. The channel is two mirrored halves, whose backs are capped with hydrogen and face each other across a gap.", "check_against_measurements": {"summary": "Barriers for holes were compared with 18 photoemission values from three groups, mostly of simple oxides on GaN. A change of insulator within one group's values was 0.63 eV off, against 1.03 eV for predicting no change, but among the metal oxides alone it was hardly better than predicting no change. Barriers for electrons failed the same check (1.6 eV off, no better than no change), and oxynitrides, the interface's own dipole and the other properties are unchecked.", "properties": {"barrier for holes": {"bar": "missed, with an error in a change of 0.63 eV, where 0.5 was allowed and predicting no change gives 1.03", "least_change_taken_as_resolved": "0.65 eV"}}, "failed": {"barrier for electrons": "an error in a change of 1.63 eV, against a bar of 0.50 and 1.60 for predicting no change"}}, "known_limit": "Against 12 measured cases on GaN and SiC, ten of this method's conduction edges were within about 0.8 eV, as often high as low. MgO's was about 3 eV too low, and that of an oxide of Al and Ti 1.5 eV too high. So a change in the barrier for electrons between insulators was no better than predicting none.", "caveats": ["By our own rule, a cell is partly crystallised if its cations' strongest Bragg peak is over half a perfect crystal's. Glassy ones have 0.15 to 0.4 of it, and some lie between.", "The hybrid's gaps of these glasses can miss those of real films by about 2 eV either way. Silica's is 9.9 eV against a measured 8.9 (Afanas'ev and Stesmans, 2000), and MgO's barriers on GaN are 2.3 eV for holes and 0.1 for electrons, against a measured 1.2 and 2.8 (Supardan and colleagues, 2019)."], "against_photoemission": "This very pair wasn't compared. In the check's Al₂O₃ on GaN, the insulator's conduction edge over the channel's valence edge is 0.13 eV above the median of 3 series of measurements (whose values span 0.8 eV), and the barrier for holes is within 0.1 eV of the median of 2 series of measurements (whose values span 0.8 eV). This design may miss by another amount.", "quench_ps": 13.8, "partly_crystallised": false, "strongest_bragg_peak_of_the_cations": 0.176, "barriers_ev": {"electrons": 2.223, "holes": 1.3}, "r2scan_gap_at_one_k_point_ev": 2.266, "largest_force_left_ev_angstrom": 0.132, "structure_from_learned_potential": {"lattice_angstrom": [[9.567, 5.524, 0.0], [-9.567, 5.524, 0.0], [0.0, 0.0, 45.822]], "sites_fractional": [["Ga", 0.0011, 0.5013, 0.61], ["Ga", 0.1664, 0.8323, 0.6126], ["Ga", 0.9944, 0.9995, 0.6144], ["Ga", 0.1696, 0.3382, 0.6134], ["Ga", 0.3328, 0.6667, 0.6099], ["Ga", 0.3337, 0.1605, 0.6121], ["Ga", 0.4969, 0.4965, 0.6104], ["Ga", 0.6617, 0.8319, 0.6101], ["Ga", 0.4962, 0.9966, 0.6127], ["Ga", 0.6674, 0.3331, 0.6119], ["Ga", 0.8302, 0.6664, 0.6147], ["Ga", 0.825, 0.1565, 0.6118], ["N", 0.1653, 0.667, 0.5969], ["N", 0.3299, 0.9954, 0.5972], ["N", 0.1658, 0.1662, 0.6008], ["N", 0.3329, 0.4996, 0.597], ["N", 0.4981, 0.8335, 0.5966], ["N", 0.4992, 0.3299, 0.5982], ["N", 0.6652, 0.6642, 0.5981], ["N", 0.8315, 0.9951, 0.597], ["N", 0.6625, 0.1655, 0.5983], ["N", 0.832, 0.5014, 0.5987], ["N", 0.9979, 0.8333, 0.6004], ["N", 0.9959, 0.3276, 0.5996], ["Ga", 0.1668, 0.6676, 0.5549], ["Ga", 0.3331, 0.9991, 0.5554], ["Ga", 0.1664, 0.1664, 0.5568], ["Ga", 0.3333, 0.4999, 0.555], ["Ga", 0.5, 0.8339, 0.5549], ["Ga", 0.4999, 0.3325, 0.5555], ["Ga", 0.6671, 0.6665, 0.5557], ["Ga", 0.8335, 0.9993, 0.5552], ["Ga", 0.6657, 0.1661, 0.5558], ["Ga", 0.8328, 0.5007, 0.5558], ["Ga", 0.9995, 0.8333, 0.5568], ["Ga", 0.9996, 0.332, 0.5561], ["N", 0.0, 0.5, 0.5417], ["N", 0.1667, 0.8333, 0.5417], ["N", 0.0, 0.0, 0.5417], ["N", 0.1667, 0.3333, 0.5417], ["N", 0.3333, 0.6667, 0.5417], ["N", 0.3333, 0.1667, 0.5417], ["N", 0.5, 0.5, 0.5417], ["N", 0.6667, 0.8333, 0.5417], ["N", 0.5, 0.0, 0.5417], ["N", 0.6667, 0.3333, 0.5417], ["N", 0.8333, 0.6667, 0.5417], ["N", 0.8333, 0.1667, 0.5417], ["Ga", 0.0, 0.5, 0.499], ["Ga", 0.1667, 0.8333, 0.499], ["Ga", 0.0, 0.0, 0.499], ["Ga", 0.1667, 0.3333, 0.499], ["Ga", 0.3333, 0.6667, 0.499], ["Ga", 0.3333, 0.1667, 0.499], ["Ga", 0.5, 0.5, 0.499], ["Ga", 0.6667, 0.8333, 0.499], ["Ga", 0.5, 0.0, 0.499], ["Ga", 0.6667, 0.3333, 0.499], ["Ga", 0.8333, 0.6667, 0.499], ["Ga", 0.8333, 0.1667, 0.499], ["N", 0.1667, 0.6667, 0.485], ["N", 0.3333, 1.0, 0.485], ["N", 0.1667, 0.1667, 0.485], ["N", 0.3333, 0.5, 0.485], ["N", 0.5, 0.8333, 0.485], ["N", 0.5, 0.3333, 0.485], ["N", 0.6667, 0.6667, 0.485], ["N", 0.8333, 1.0, 0.485], ["N", 0.6667, 0.1667, 0.485], ["N", 0.8333, 0.5, 0.485], ["N", 0.0, 0.8333, 0.485], ["N", 1.0, 0.3333, 0.485], ["Ga", 0.1667, 0.6667, 0.4423], ["Ga", 0.3333, 1.0, 0.4423], ["Ga", 0.1667, 0.1667, 0.4423], ["Ga", 0.3333, 0.5, 0.4423], ["Ga", 0.5, 0.8333, 0.4423], ["Ga", 0.5, 0.3333, 0.4423], ["Ga", 0.6667, 0.6667, 0.4423], ["Ga", 0.8333, 1.0, 0.4423], ["Ga", 0.6667, 0.1667, 0.4423], ["Ga", 0.8333, 0.5, 0.4423], ["Ga", 0.0, 0.8333, 0.4423], ["Ga", 1.0, 0.3333, 0.4423], ["N", 0.0, 0.5, 0.4283], ["N", 0.1667, 0.8333, 0.4283], ["N", 0.0, 0.0, 0.4283], ["N", 0.1667, 0.3333, 0.4283], ["N", 0.3333, 0.6667, 0.4283], ["N", 0.3333, 0.1667, 0.4283], ["N", 0.5, 0.5, 0.4283], ["N", 0.6667, 0.8333, 0.4283], ["N", 0.5, 0.0, 0.4283], ["N", 0.6667, 0.3333, 0.4283], ["N", 0.8333, 0.6667, 0.4283], ["N", 0.8333, 0.1667, 0.4283], ["Ga", 0.0, 0.5, 0.3856], ["Ga", 0.1667, 0.8333, 0.3856], ["Ga", 0.0, 0.0, 0.3856], ["Ga", 0.1667, 0.3333, 0.3856], ["Ga", 0.3333, 0.6667, 0.3856], ["Ga", 0.3333, 0.1667, 0.3856], ["Ga", 0.5, 0.5, 0.3856], ["Ga", 0.6667, 0.8333, 0.3856], ["Ga", 0.5, 0.0, 0.3856], ["Ga", 0.6667, 0.3333, 0.3856], ["Ga", 0.8333, 0.6667, 0.3856], ["Ga", 0.8333, 0.1667, 0.3856], ["N", 0.1667, 0.6667, 0.3716], ["N", 0.3333, 1.0, 0.3716], ["N", 0.1667, 0.1667, 0.3716], ["N", 0.3333, 0.5, 0.3716], ["N", 0.5, 0.8333, 0.3716], ["N", 0.5, 0.3333, 0.3716], ["N", 0.6667, 0.6667, 0.3716], ["N", 0.8333, 1.0, 0.3716], ["N", 0.6667, 0.1667, 0.3716], ["N", 0.8333, 0.5, 0.3716], ["N", 0.0, 0.8333, 0.3716], ["N", 1.0, 0.3333, 0.3716], ["H", 0.3333, 1.0, 0.3494], ["H", 0.1667, 0.1667, 0.3494], ["H", 0.3333, 0.5, 0.3494], ["H", 0.5, 0.8333, 0.3494], ["H", 0.6667, 0.6667, 0.3494], ["H", 0.6667, 0.1667, 0.3494], ["H", 0.8333, 0.5, 0.3494], ["H", 0.0, 0.8333, 0.3494], ["H", 1.0, 0.3333, 0.3494], ["Ga", 0.0002, 0.4982, 0.0004], ["Ga", 0.1681, 0.837, 0.0001], ["Ga", 0.0006, 0.0023, 0.9998], ["Ga", 0.1665, 0.3271, 0.9998], ["Ga", 0.3315, 0.6608, 0.0035], ["Ga", 0.3387, 0.1618, 0.9991], ["Ga", 0.5073, 0.4997, 0.9999], ["Ga", 0.662, 0.8277, 0.0005], ["Ga", 0.4984, 0.9929, 0.0012], ["Ga", 0.664, 0.332, 0.9983], ["Ga", 0.8354, 0.6718, 0.9993], ["Ga", 0.8349, 0.1662, 0.0002], ["N", 0.1638, 0.6666, 0.0138], ["N", 0.3347, 0.9967, 0.0151], ["N", 0.1712, 0.1641, 0.0131], ["N", 0.3351, 0.4933, 0.014], ["N", 0.4988, 0.8282, 0.0157], ["N", 0.5004, 0.3294, 0.014], ["N", 0.6708, 0.6687, 0.0152], ["N", 0.8311, 0.9977, 0.0131], ["N", 0.6662, 0.1646, 0.0129], ["N", 0.8328, 0.5006, 0.0119], ["N", 0.0014, 0.836, 0.014], ["N", 0.0014, 0.3325, 0.0147], ["Ga", 0.1659, 0.6672, 0.0568], ["Ga", 0.3335, 0.9998, 0.057], ["Ga", 0.1679, 0.1664, 0.0562], ["Ga", 0.3339, 0.4982, 0.0567], ["Ga", 0.5006, 0.8332, 0.0575], ["Ga", 0.5001, 0.3326, 0.0563], ["Ga", 0.6673, 0.667, 0.057], ["Ga", 0.8329, 0.9994, 0.0564], ["Ga", 0.6666, 0.1667, 0.0561], ["Ga", 0.8328, 0.5002, 0.0559], ["Ga", 0.0, 0.8336, 0.0565], ["Ga", 0.0004, 0.3332, 0.0569], ["N", 0.0, 0.5, 0.0706], ["N", 0.1667, 0.8333, 0.0706], ["N", 0.0, 0.0, 0.0706], ["N", 0.1667, 0.3333, 0.0706], ["N", 0.3333, 0.6667, 0.0706], ["N", 0.3333, 0.1667, 0.0706], ["N", 0.5, 0.5, 0.0706], ["N", 0.6667, 0.8333, 0.0706], ["N", 0.5, 0.0, 0.0706], ["N", 0.6667, 0.3333, 0.0706], ["N", 0.8333, 0.6667, 0.0706], ["N", 0.8333, 0.1667, 0.0706], ["Ga", 0.0, 0.5, 0.1134], ["Ga", 0.1667, 0.8333, 0.1134], ["Ga", 0.0, 0.0, 0.1134], ["Ga", 0.1667, 0.3333, 0.1134], ["Ga", 0.3333, 0.6667, 0.1134], ["Ga", 0.3333, 0.1667, 0.1134], ["Ga", 0.5, 0.5, 0.1134], ["Ga", 0.6667, 0.8333, 0.1134], ["Ga", 0.5, 0.0, 0.1134], ["Ga", 0.6667, 0.3333, 0.1134], ["Ga", 0.8333, 0.6667, 0.1134], ["Ga", 0.8333, 0.1667, 0.1134], ["N", 0.1667, 0.6667, 0.1273], ["N", 0.3333, 1.0, 0.1273], ["N", 0.1667, 0.1667, 0.1273], ["N", 0.3333, 0.5, 0.1273], ["N", 0.5, 0.8333, 0.1273], ["N", 0.5, 0.3333, 0.1273], ["N", 0.6667, 0.6667, 0.1273], ["N", 0.8333, 1.0, 0.1273], ["N", 0.6667, 0.1667, 0.1273], ["N", 0.8333, 0.5, 0.1273], ["N", 0.0, 0.8333, 0.1273], ["N", 1.0, 0.3333, 0.1273], ["Ga", 0.1667, 0.6667, 0.17], ["Ga", 0.3333, 1.0, 0.17], ["Ga", 0.1667, 0.1667, 0.17], ["Ga", 0.3333, 0.5, 0.17], ["Ga", 0.5, 0.8333, 0.17], ["Ga", 0.5, 0.3333, 0.17], ["Ga", 0.6667, 0.6667, 0.17], ["Ga", 0.8333, 1.0, 0.17], ["Ga", 0.6667, 0.1667, 0.17], ["Ga", 0.8333, 0.5, 0.17], ["Ga", 0.0, 0.8333, 0.17], ["Ga", 1.0, 0.3333, 0.17], ["N", 0.0, 0.5, 0.184], ["N", 0.1667, 0.8333, 0.184], ["N", 0.0, 0.0, 0.184], ["N", 0.1667, 0.3333, 0.184], ["N", 0.3333, 0.6667, 0.184], ["N", 0.3333, 0.1667, 0.184], ["N", 0.5, 0.5, 0.184], ["N", 0.6667, 0.8333, 0.184], ["N", 0.5, 0.0, 0.184], ["N", 0.6667, 0.3333, 0.184], ["N", 0.8333, 0.6667, 0.184], ["N", 0.8333, 0.1667, 0.184], ["Ga", 0.0, 0.5, 0.2267], ["Ga", 0.1667, 0.8333, 0.2267], ["Ga", 0.0, 0.0, 0.2267], ["Ga", 0.1667, 0.3333, 0.2267], ["Ga", 0.3333, 0.6667, 0.2267], ["Ga", 0.3333, 0.1667, 0.2267], ["Ga", 0.5, 0.5, 0.2267], ["Ga", 0.6667, 0.8333, 0.2267], ["Ga", 0.5, 0.0, 0.2267], ["Ga", 0.6667, 0.3333, 0.2267], ["Ga", 0.8333, 0.6667, 0.2267], ["Ga", 0.8333, 0.1667, 0.2267], ["N", 0.1667, 0.6667, 0.2407], ["N", 0.3333, 1.0, 0.2407], ["N", 0.1667, 0.1667, 0.2407], ["N", 0.3333, 0.5, 0.2407], ["N", 0.5, 0.8333, 0.2407], ["N", 0.5, 0.3333, 0.2407], ["N", 0.6667, 0.6667, 0.2407], ["N", 0.8333, 1.0, 0.2407], ["N", 0.6667, 0.1667, 0.2407], ["N", 0.8333, 0.5, 0.2407], ["N", 0.0, 0.8333, 0.2407], ["N", 1.0, 0.3333, 0.2407], ["H", 0.3333, 1.0, 0.2629], ["H", 0.1667, 0.1667, 0.2629], ["H", 0.3333, 0.5, 0.2629], ["H", 0.5, 0.8333, 0.2629], ["H", 0.6667, 0.6667, 0.2629], ["H", 0.6667, 0.1667, 0.2629], ["H", 0.8333, 0.5, 0.2629], ["H", 0.0, 0.8333, 0.2629], ["H", 1.0, 0.3333, 0.2629], ["Al", 0.0672, 0.8501, 0.8736], ["O", 0.6234, 0.802, 0.6502], ["O", 0.6805, 0.3171, 0.9571], ["O", 0.4621, 0.9345, 0.9626], ["Al", 0.5735, 0.0593, 0.7186], ["Al", 0.5159, 0.2604, 0.9354], ["Al", 0.6759, 0.6661, 0.9458], ["O", 0.6559, 0.5733, 0.7035], ["O", 0.4848, 0.7018, 0.802], ["Al", 0.0894, 0.2241, 0.7248], ["O", 0.9151, 0.294, 0.6816], ["O", 0.3786, 0.9006, 0.7974], ["O", 0.2386, 0.9892, 0.7051], ["O", 0.0411, 0.2866, 0.7543], ["O", 0.6148, 0.9466, 0.697], ["O", 0.7959, 0.6629, 0.6546], ["O", 0.9868, 0.7567, 0.7186], ["Al", 0.0168, 0.8752, 0.9433], ["Al", 0.0053, 0.5947, 0.7245], ["Al", 0.6686, 0.8503, 0.8977], ["O", 0.5739, 0.5085, 0.9635], ["O", 0.9725, 0.9458, 0.7601], ["O", 0.3248, 0.1146, 0.8032], ["O", 0.2957, 0.3744, 0.8702], ["O", 0.5651, 0.376, 0.8055], ["O", 0.4476, 0.2233, 0.8572], ["O", 0.4887, 0.7503, 0.9097], ["O", 0.0044, 0.0205, 0.9586], ["O", 0.4638, 0.9562, 0.6515], ["Al", 0.9741, 0.1443, 0.9381], ["O", 0.9232, 0.4756, 0.7566], ["O", 0.6212, 0.4907, 0.8608], ["O", 0.9544, 0.0056, 0.6541], ["O", 0.8168, 0.0823, 0.7787], ["Nb", 0.2801, 0.6919, 0.8885], ["O", 0.1187, 0.5664, 0.6988], ["O", 0.3331, 0.8091, 0.6942], ["O", 0.1004, 0.1641, 0.8021], ["O", 0.0738, 0.6598, 0.8158], ["O", 0.1667, 0.8784, 0.9604], ["Al", 0.4777, 0.8153, 0.6705], ["O", 0.1779, 0.1355, 0.7316], ["O", 0.9021, 0.9021, 0.8159], ["O", 0.1744, 0.9279, 0.7677], ["O", 0.4096, 0.3175, 0.6946], ["Al", 0.3301, 0.0641, 0.8397], ["O", 0.7622, 0.0821, 0.6482], ["O", 0.1054, 0.505, 0.8662], ["O", 0.5464, 0.5544, 0.7577], ["O", 0.028, 0.2452, 0.9044], ["Al", 0.6299, 0.6532, 0.6681], ["O", 0.8548, 0.1853, 0.9595], ["O", 0.9934, 0.3685, 0.8004], ["O", 0.9143, 0.0781, 0.7154], ["Al", 0.8395, 0.3288, 0.945], ["O", 0.9101, 0.6955, 0.865], ["O", 0.425, 0.1869, 0.7539], ["O", 0.4935, 0.3647, 0.9121], ["O", 0.8914, 0.1241, 0.8522], ["Al", 0.5142, 0.2734, 0.6717], ["O", 0.064, 0.9112, 0.9076], ["O", 0.3722, 0.1419, 0.6506], ["Nb", 0.8216, 0.1576, 0.886], ["O", 0.4983, 0.4855, 0.651], ["Al", 0.1584, 0.3882, 0.8834], ["Al", 0.4567, 0.7841, 0.9453], ["Al", 0.3458, 0.1674, 0.7185], ["Al", 0.0984, 0.9358, 0.7331], ["O", 0.8552, 0.7297, 0.9593], ["O", 0.4056, 0.9678, 0.8535], ["O", 0.8335, 0.3114, 0.9078], ["Al", 0.4162, 0.2859, 0.7842], ["Nb", 0.4673, 0.8366, 0.8218], ["O", 0.3131, 0.6353, 0.9633], ["Al", 0.3326, 0.9768, 0.6735], ["Nb", 0.6588, 0.3447, 0.836], ["O", 0.7151, 0.1889, 0.7382], ["O", 0.4058, 0.6668, 0.7427], ["O", 0.8435, 0.4637, 0.8397], ["Nb", 0.5858, 0.6757, 0.7278], ["O", 0.615, 0.7837, 0.9608], ["O", 0.6823, 0.3404, 0.654], ["O", 0.3223, 0.6755, 0.6497], ["Al", 0.0099, 0.5942, 0.8525], ["Al", 0.8389, 0.6709, 0.6941], ["O", 0.2313, 0.5297, 0.7871], ["O", 0.1778, 0.8309, 0.6535], ["Al", 0.3518, 0.4328, 0.6788], ["Al", 0.1383, 0.3315, 0.787], ["Al", 0.4046, 0.5666, 0.7758], ["O", 0.7255, 0.8181, 0.8624], ["O", 0.8614, 0.5199, 0.6986], ["Al", 0.7988, 0.9537, 0.8356], ["O", 0.388, 0.7167, 0.8561], ["O", 0.767, 0.811, 0.6933], ["Al", 0.8469, 0.991, 0.7511], ["O", 0.4342, 0.9497, 0.7431], ["O", 0.6759, 0.2118, 0.863], ["Nb", 0.8121, 0.9985, 0.6778], ["O", 0.1485, 0.7438, 0.8732], ["O", 0.7074, 0.7067, 0.9089], ["O", 0.6513, 0.9626, 0.8247], ["O", 0.4967, 0.14, 0.6971], ["Al", 0.8525, 0.4057, 0.6717], ["O", 0.3829, 0.1444, 0.9607], ["O", 0.6321, 0.9951, 0.8872], ["O", 0.2015, 0.3875, 0.6525], ["Al", 0.3311, 0.7696, 0.7326], ["Al", 0.3603, 0.012, 0.7717], ["Nb", 0.0779, 0.5598, 0.7847], ["O", 0.1396, 0.3197, 0.9594], ["Al", 0.167, 0.4844, 0.9479], ["Al", 0.525, 0.0748, 0.88], ["O", 0.3208, 0.375, 0.7817], ["Al", 0.1842, 0.6842, 0.6684], ["O", 0.1989, 0.3701, 0.7038], ["O", 0.0027, 0.4756, 0.9588], ["O", 0.6914, 0.8388, 0.7474], ["Al", 0.3436, 0.9724, 0.9414], ["Nb", 0.0771, 0.9922, 0.7989], ["O", 0.1621, 0.6846, 0.7496], ["O", 0.2243, 0.5221, 0.9121], ["Al", 0.7401, 0.6646, 0.8724], ["O", 0.1448, 0.9661, 0.8429], ["O", 0.3058, 0.8158, 0.9198], ["O", 0.0137, 0.524, 0.6501], ["O", 0.8247, 0.0141, 0.9136], ["Al", 0.0933, 0.4084, 0.6803], ["O", 0.704, 0.2478, 0.8009], ["O", 0.4679, 0.0989, 0.9146], ["Al", 0.4472, 0.3681, 0.8766], ["O", 0.468, 0.6294, 0.6895], ["Nb", 0.8216, 0.2504, 0.7726]]}, "structure_after_r2scan": {"lattice_angstrom": [[9.567, 5.524, 0.0], [-9.567, 5.524, 0.0], [0.0, 0.0, 45.822]], "sites_fractional": [["Ga", 0.0012, 0.504, 0.6101], ["Ga", 0.1669, 0.8344, 0.6127], ["Ga", 0.9944, 0.0009, 0.6148], ["Ga", 0.1698, 0.34, 0.6139], ["Ga", 0.3325, 0.668, 0.6102], ["Ga", 0.3349, 0.1622, 0.6124], ["Ga", 0.4974, 0.4986, 0.6107], ["Ga", 0.6622, 0.8334, 0.6103], ["Ga", 0.4963, 0.9973, 0.6128], ["Ga", 0.6679, 0.3345, 0.6121], ["Ga", 0.8304, 0.668, 0.6149], ["Ga", 0.8254, 0.1582, 0.612], ["N", 0.1659, 0.6691, 0.5969], ["N", 0.3306, 0.9971, 0.5973], ["N", 0.1665, 0.1679, 0.6012], ["N", 0.3329, 0.501, 0.5972], ["N", 0.4984, 0.8345, 0.5967], ["N", 0.5, 0.332, 0.5984], ["N", 0.6659, 0.6661, 0.5982], ["N", 0.832, 0.9969, 0.5972], ["N", 0.6628, 0.1666, 0.5985], ["N", 0.8316, 0.5029, 0.5987], ["N", 0.9981, 0.8348, 0.6006], ["N", 0.9966, 0.3301, 0.5999], ["Ga", 0.167, 0.6679, 0.5551], ["Ga", 0.3331, 0.9992, 0.5555], ["Ga", 0.1664, 0.1666, 0.557], ["Ga", 0.3333, 0.5001, 0.5552], ["Ga", 0.4999, 0.834, 0.5551], ["Ga", 0.5001, 0.3328, 0.5557], ["Ga", 0.6672, 0.6667, 0.5558], ["Ga", 0.8336, 0.9995, 0.5553], ["Ga", 0.6656, 0.1663, 0.5559], ["Ga", 0.8326, 0.5009, 0.5559], ["Ga", 0.9995, 0.8335, 0.5569], ["Ga", 0.9997, 0.3323, 0.5563], ["N", 0.0, 0.5, 0.5417], ["N", 0.1667, 0.8333, 0.5417], ["N", 0.0, 0.0, 0.5417], ["N", 0.1667, 0.3333, 0.5417], ["N", 0.3333, 0.6667, 0.5417], ["N", 0.3333, 0.1667, 0.5417], ["N", 0.5, 0.5, 0.5417], ["N", 0.6667, 0.8333, 0.5417], ["N", 0.5, 0.0, 0.5417], ["N", 0.6667, 0.3333, 0.5417], ["N", 0.8333, 0.6667, 0.5417], ["N", 0.8333, 0.1667, 0.5417], ["Ga", 0.0, 0.5, 0.499], ["Ga", 0.1667, 0.8333, 0.499], ["Ga", 0.0, 0.0, 0.499], ["Ga", 0.1667, 0.3333, 0.499], ["Ga", 0.3333, 0.6667, 0.499], ["Ga", 0.3333, 0.1667, 0.499], ["Ga", 0.5, 0.5, 0.499], ["Ga", 0.6667, 0.8333, 0.499], ["Ga", 0.5, 0.0, 0.499], ["Ga", 0.6667, 0.3333, 0.499], ["Ga", 0.8333, 0.6667, 0.499], ["Ga", 0.8333, 0.1667, 0.499], ["N", 0.1667, 0.6667, 0.485], ["N", 0.3333, 1.0, 0.485], ["N", 0.1667, 0.1667, 0.485], ["N", 0.3333, 0.5, 0.485], ["N", 0.5, 0.8333, 0.485], ["N", 0.5, 0.3333, 0.485], ["N", 0.6667, 0.6667, 0.485], ["N", 0.8333, 1.0, 0.485], ["N", 0.6667, 0.1667, 0.485], ["N", 0.8333, 0.5, 0.485], ["N", 0.0, 0.8333, 0.485], ["N", 1.0, 0.3333, 0.485], ["Ga", 0.1667, 0.6667, 0.4423], ["Ga", 0.3333, 1.0, 0.4423], ["Ga", 0.1667, 0.1667, 0.4423], ["Ga", 0.3333, 0.5, 0.4423], ["Ga", 0.5, 0.8333, 0.4423], ["Ga", 0.5, 0.3333, 0.4423], ["Ga", 0.6667, 0.6667, 0.4423], ["Ga", 0.8333, 1.0, 0.4423], ["Ga", 0.6667, 0.1667, 0.4423], ["Ga", 0.8333, 0.5, 0.4423], ["Ga", 0.0, 0.8333, 0.4423], ["Ga", 1.0, 0.3333, 0.4423], ["N", 0.0, 0.5, 0.4283], ["N", 0.1667, 0.8333, 0.4283], ["N", 0.0, 0.0, 0.4283], ["N", 0.1667, 0.3333, 0.4283], ["N", 0.3333, 0.6667, 0.4283], ["N", 0.3333, 0.1667, 0.4283], ["N", 0.5, 0.5, 0.4283], ["N", 0.6667, 0.8333, 0.4283], ["N", 0.5, 0.0, 0.4283], ["N", 0.6667, 0.3333, 0.4283], ["N", 0.8333, 0.6667, 0.4283], ["N", 0.8333, 0.1667, 0.4283], ["Ga", 0.0, 0.5, 0.3856], ["Ga", 0.1667, 0.8333, 0.3856], ["Ga", 0.0, 0.0, 0.3856], ["Ga", 0.1667, 0.3333, 0.3856], ["Ga", 0.3333, 0.6667, 0.3856], ["Ga", 0.3333, 0.1667, 0.3856], ["Ga", 0.5, 0.5, 0.3856], ["Ga", 0.6667, 0.8333, 0.3856], ["Ga", 0.5, 0.0, 0.3856], ["Ga", 0.6667, 0.3333, 0.3856], ["Ga", 0.8333, 0.6667, 0.3856], ["Ga", 0.8333, 0.1667, 0.3856], ["N", 0.1667, 0.6667, 0.3716], ["N", 0.3333, 1.0, 0.3716], ["N", 0.1667, 0.1667, 0.3716], ["N", 0.3333, 0.5, 0.3716], ["N", 0.5, 0.8333, 0.3716], ["N", 0.5, 0.3333, 0.3716], ["N", 0.6667, 0.6667, 0.3716], ["N", 0.8333, 1.0, 0.3716], ["N", 0.6667, 0.1667, 0.3716], ["N", 0.8333, 0.5, 0.3716], ["N", 0.0, 0.8333, 0.3716], ["N", 1.0, 0.3333, 0.3716], ["H", 0.3333, 1.0, 0.3494], ["H", 0.1667, 0.1667, 0.3494], ["H", 0.3333, 0.5, 0.3494], ["H", 0.5, 0.8333, 0.3494], ["H", 0.6667, 0.6667, 0.3494], ["H", 0.6667, 0.1667, 0.3494], ["H", 0.8333, 0.5, 0.3494], ["H", 0.0, 0.8333, 0.3494], ["H", 1.0, 0.3333, 0.3494], ["Ga", 0.0019, 0.5004, 0.0004], ["Ga", 0.169, 0.8393, 0.0001], ["Ga", 0.0015, 0.0045, 0.9998], ["Ga", 0.1675, 0.3296, 0.9997], ["Ga", 0.3332, 0.6636, 0.0033], ["Ga", 0.3397, 0.1643, 0.9991], ["Ga", 0.5082, 0.5021, 0.9998], ["Ga", 0.6625, 0.8299, 0.0001], ["Ga", 0.4995, 0.9954, 0.0014], ["Ga", 0.6652, 0.3339, 0.9984], ["Ga", 0.8363, 0.6742, 0.9991], ["Ga", 0.8359, 0.1683, 0.0001], ["N", 0.1653, 0.6689, 0.0137], ["N", 0.3357, 0.9992, 0.0151], ["N", 0.172, 0.1663, 0.0131], ["N", 0.336, 0.4956, 0.0139], ["N", 0.4999, 0.8303, 0.0157], ["N", 0.5019, 0.3319, 0.014], ["N", 0.672, 0.6711, 0.0151], ["N", 0.8318, 0.9996, 0.013], ["N", 0.6675, 0.1669, 0.013], ["N", 0.8343, 0.5029, 0.0119], ["N", 0.0024, 0.8382, 0.014], ["N", 0.0025, 0.3344, 0.0148], ["Ga", 0.166, 0.6674, 0.0567], ["Ga", 0.3335, 0.0001, 0.057], ["Ga", 0.168, 0.1668, 0.0562], ["Ga", 0.334, 0.4984, 0.0566], ["Ga", 0.5007, 0.8334, 0.0575], ["Ga", 0.5002, 0.333, 0.0563], ["Ga", 0.6675, 0.6674, 0.0568], ["Ga", 0.8328, 0.9996, 0.0562], ["Ga", 0.6668, 0.167, 0.0561], ["Ga", 0.833, 0.5006, 0.0558], ["Ga", 0.0001, 0.8339, 0.0565], ["Ga", 0.0005, 0.3335, 0.0568], ["N", 0.0, 0.5, 0.0706], ["N", 0.1667, 0.8333, 0.0706], ["N", 0.0, 0.0, 0.0706], ["N", 0.1667, 0.3333, 0.0706], ["N", 0.3333, 0.6667, 0.0706], ["N", 0.3333, 0.1667, 0.0706], ["N", 0.5, 0.5, 0.0706], ["N", 0.6667, 0.8333, 0.0706], ["N", 0.5, 0.0, 0.0706], ["N", 0.6667, 0.3333, 0.0706], ["N", 0.8333, 0.6667, 0.0706], ["N", 0.8333, 0.1667, 0.0706], ["Ga", 0.0, 0.5, 0.1134], ["Ga", 0.1667, 0.8333, 0.1134], ["Ga", 0.0, 0.0, 0.1134], ["Ga", 0.1667, 0.3333, 0.1134], ["Ga", 0.3333, 0.6667, 0.1134], ["Ga", 0.3333, 0.1667, 0.1134], ["Ga", 0.5, 0.5, 0.1134], ["Ga", 0.6667, 0.8333, 0.1134], ["Ga", 0.5, 0.0, 0.1134], ["Ga", 0.6667, 0.3333, 0.1134], ["Ga", 0.8333, 0.6667, 0.1134], ["Ga", 0.8333, 0.1667, 0.1134], ["N", 0.1667, 0.6667, 0.1273], ["N", 0.3333, 1.0, 0.1273], ["N", 0.1667, 0.1667, 0.1273], ["N", 0.3333, 0.5, 0.1273], ["N", 0.5, 0.8333, 0.1273], ["N", 0.5, 0.3333, 0.1273], ["N", 0.6667, 0.6667, 0.1273], ["N", 0.8333, 1.0, 0.1273], ["N", 0.6667, 0.1667, 0.1273], ["N", 0.8333, 0.5, 0.1273], ["N", 0.0, 0.8333, 0.1273], ["N", 1.0, 0.3333, 0.1273], ["Ga", 0.1667, 0.6667, 0.17], ["Ga", 0.3333, 1.0, 0.17], ["Ga", 0.1667, 0.1667, 0.17], ["Ga", 0.3333, 0.5, 0.17], ["Ga", 0.5, 0.8333, 0.17], ["Ga", 0.5, 0.3333, 0.17], ["Ga", 0.6667, 0.6667, 0.17], ["Ga", 0.8333, 1.0, 0.17], ["Ga", 0.6667, 0.1667, 0.17], ["Ga", 0.8333, 0.5, 0.17], ["Ga", 0.0, 0.8333, 0.17], ["Ga", 1.0, 0.3333, 0.17], ["N", 0.0, 0.5, 0.184], ["N", 0.1667, 0.8333, 0.184], ["N", 0.0, 0.0, 0.184], ["N", 0.1667, 0.3333, 0.184], ["N", 0.3333, 0.6667, 0.184], ["N", 0.3333, 0.1667, 0.184], ["N", 0.5, 0.5, 0.184], ["N", 0.6667, 0.8333, 0.184], ["N", 0.5, 0.0, 0.184], ["N", 0.6667, 0.3333, 0.184], ["N", 0.8333, 0.6667, 0.184], ["N", 0.8333, 0.1667, 0.184], ["Ga", 0.0, 0.5, 0.2267], ["Ga", 0.1667, 0.8333, 0.2267], ["Ga", 0.0, 0.0, 0.2267], ["Ga", 0.1667, 0.3333, 0.2267], ["Ga", 0.3333, 0.6667, 0.2267], ["Ga", 0.3333, 0.1667, 0.2267], ["Ga", 0.5, 0.5, 0.2267], ["Ga", 0.6667, 0.8333, 0.2267], ["Ga", 0.5, 0.0, 0.2267], ["Ga", 0.6667, 0.3333, 0.2267], ["Ga", 0.8333, 0.6667, 0.2267], ["Ga", 0.8333, 0.1667, 0.2267], ["N", 0.1667, 0.6667, 0.2407], ["N", 0.3333, 1.0, 0.2407], ["N", 0.1667, 0.1667, 0.2407], ["N", 0.3333, 0.5, 0.2407], ["N", 0.5, 0.8333, 0.2407], ["N", 0.5, 0.3333, 0.2407], ["N", 0.6667, 0.6667, 0.2407], ["N", 0.8333, 1.0, 0.2407], ["N", 0.6667, 0.1667, 0.2407], ["N", 0.8333, 0.5, 0.2407], ["N", 0.0, 0.8333, 0.2407], ["N", 1.0, 0.3333, 0.2407], ["H", 0.3333, 1.0, 0.2629], ["H", 0.1667, 0.1667, 0.2629], ["H", 0.3333, 0.5, 0.2629], ["H", 0.5, 0.8333, 0.2629], ["H", 0.6667, 0.6667, 0.2629], ["H", 0.6667, 0.1667, 0.2629], ["H", 0.8333, 0.5, 0.2629], ["H", 0.0, 0.8333, 0.2629], ["H", 1.0, 0.3333, 0.2629], ["Al", 0.0726, 0.8591, 0.8738], ["O", 0.6259, 0.8063, 0.6503], ["O", 0.6819, 0.3206, 0.9573], ["O", 0.4642, 0.9405, 0.9628], ["Al", 0.5789, 0.0642, 0.7192], ["Al", 0.5177, 0.2653, 0.9354], ["Al", 0.6761, 0.6713, 0.9456], ["O", 0.6572, 0.5799, 0.7037], ["O", 0.4927, 0.7125, 0.8022], ["Al", 0.0957, 0.2318, 0.7258], ["O", 0.9207, 0.3026, 0.6816], ["O", 0.3875, 0.9116, 0.7976], ["O", 0.2417, 0.9948, 0.7053], ["O", 0.0487, 0.2983, 0.7546], ["O", 0.6171, 0.95, 0.6972], ["O", 0.7982, 0.6684, 0.6549], ["O", 0.9897, 0.762, 0.719], ["Al", 0.0185, 0.8801, 0.9434], ["Al", 0.0077, 0.5997, 0.7252], ["Al", 0.6745, 0.8603, 0.8981], ["O", 0.5735, 0.5134, 0.9632], ["O", 0.9759, 0.9518, 0.7602], ["O", 0.3312, 0.1226, 0.8034], ["O", 0.3014, 0.3831, 0.8701], ["O", 0.5715, 0.385, 0.8055], ["O", 0.4542, 0.2317, 0.8572], ["O", 0.4923, 0.7575, 0.9091], ["O", 0.006, 0.025, 0.9587], ["O", 0.4658, 0.9581, 0.6516], ["Al", 0.9774, 0.15, 0.9381], ["O", 0.9287, 0.4816, 0.7573], ["O", 0.6266, 0.5006, 0.861], ["O", 0.9549, 0.0068, 0.6546], ["O", 0.8284, 0.0941, 0.7798], ["Nb", 0.2858, 0.699, 0.8883], ["O", 0.1194, 0.5703, 0.6988], ["O", 0.3346, 0.8136, 0.6944], ["O", 0.1085, 0.174, 0.8018], ["O", 0.083, 0.6707, 0.8164], ["O", 0.1683, 0.8827, 0.9605], ["Al", 0.4791, 0.8172, 0.6708], ["O", 0.1827, 0.1422, 0.7321], ["O", 0.9078, 0.912, 0.8159], ["O", 0.1797, 0.9363, 0.768], ["O", 0.4133, 0.3205, 0.6945], ["Al", 0.3362, 0.0719, 0.8399], ["O", 0.7666, 0.0882, 0.6488], ["O", 0.1097, 0.5126, 0.8665], ["O", 0.5573, 0.5698, 0.758], ["O", 0.0322, 0.254, 0.9046], ["Al", 0.6327, 0.659, 0.6685], ["O", 0.8573, 0.1902, 0.9596], ["O", 0.0008, 0.3783, 0.8012], ["O", 0.9199, 0.0873, 0.716], ["Al", 0.8417, 0.3335, 0.945], ["O", 0.9154, 0.7054, 0.8652], ["O", 0.4304, 0.1946, 0.754], ["O", 0.4972, 0.3701, 0.912], ["O", 0.8988, 0.1342, 0.8525], ["Al", 0.5178, 0.2747, 0.6721], ["O", 0.0693, 0.9191, 0.9079], ["O", 0.3773, 0.145, 0.6507], ["Nb", 0.8269, 0.1674, 0.886], ["O", 0.5003, 0.492, 0.6512], ["Al", 0.1634, 0.3956, 0.8833], ["Al", 0.4547, 0.7901, 0.9444], ["Al", 0.3492, 0.1724, 0.7189], ["Al", 0.1016, 0.9417, 0.7334], ["O", 0.8561, 0.7342, 0.9593], ["O", 0.4118, 0.9758, 0.8538], ["O", 0.8375, 0.3202, 0.908], ["Al", 0.4224, 0.2939, 0.7844], ["Nb", 0.4749, 0.8465, 0.822], ["O", 0.3152, 0.6397, 0.9632], ["Al", 0.3361, 0.9799, 0.674], ["Nb", 0.6656, 0.3542, 0.836], ["O", 0.7213, 0.1926, 0.7386], ["O", 0.4099, 0.6741, 0.7427], ["O", 0.8499, 0.4741, 0.8398], ["Nb", 0.5924, 0.6892, 0.7279], ["O", 0.6154, 0.7887, 0.9604], ["O", 0.6857, 0.3456, 0.6543], ["O", 0.3215, 0.6778, 0.6499], ["Al", 0.0159, 0.6035, 0.8528], ["Al", 0.8405, 0.6753, 0.6947], ["O", 0.2392, 0.5407, 0.7874], ["O", 0.1809, 0.8363, 0.6535], ["Al", 0.357, 0.438, 0.6793], ["Al", 0.1461, 0.3423, 0.7874], ["Al", 0.4128, 0.5772, 0.776], ["O", 0.7317, 0.8286, 0.8626], ["O", 0.862, 0.5237, 0.6996], ["Al", 0.8061, 0.9646, 0.8358], ["O", 0.3895, 0.7216, 0.8555], ["O", 0.7701, 0.8173, 0.6942], ["Al", 0.8518, 0.9997, 0.7519], ["O", 0.4374, 0.9558, 0.7432], ["O", 0.6831, 0.2209, 0.8631], ["Nb", 0.8159, 0.0051, 0.6785], ["O", 0.1541, 0.7527, 0.8739], ["O", 0.7108, 0.7145, 0.9089], ["O", 0.6584, 0.9736, 0.825], ["O", 0.5005, 0.1425, 0.6974], ["Al", 0.8572, 0.4138, 0.6721], ["O", 0.3841, 0.1492, 0.9607], ["O", 0.6378, 0.0051, 0.8879], ["O", 0.2034, 0.3895, 0.6531], ["Al", 0.3339, 0.7761, 0.7328], ["Al", 0.3655, 0.0199, 0.772], ["Nb", 0.0845, 0.5683, 0.7854], ["O", 0.1422, 0.3239, 0.9593], ["Al", 0.1704, 0.4887, 0.9476], ["Al", 0.5315, 0.0846, 0.8801], ["O", 0.3293, 0.3856, 0.7817], ["Al", 0.1842, 0.6883, 0.6685], ["O", 0.2063, 0.3774, 0.7047], ["O", 0.0057, 0.4795, 0.9587], ["O", 0.6918, 0.8545, 0.7477], ["Al", 0.3458, 0.9778, 0.9415], ["Nb", 0.0834, 0.0011, 0.7991], ["O", 0.1656, 0.6912, 0.7497], ["O", 0.2295, 0.5283, 0.912], ["Al", 0.7453, 0.6747, 0.8724], ["O", 0.1515, 0.9751, 0.8433], ["O", 0.3116, 0.8203, 0.9208], ["O", 0.0123, 0.5349, 0.6499], ["O", 0.8303, 0.0224, 0.9136], ["Al", 0.0992, 0.4127, 0.6814], ["O", 0.7108, 0.2573, 0.8014], ["O", 0.4703, 0.1045, 0.9147], ["Al", 0.4533, 0.3767, 0.8764], ["O", 0.4721, 0.6383, 0.6896], ["Nb", 0.8286, 0.2593, 0.773]]}, "definitions": "The barrier for holes is the channel's valence edge less the insulator's, and that for electrons is the insulator's conduction edge less the channel's. By our own rule, the glass's valence edge passes over one filled level for every 20 anions, which in oxides usually puts it 0.2 to 0.7 eV under the highest, and with nitrogen can put it further. Its conduction edge passes over up to as many empty levels that are spread over fewer than ten atoms.", "run_times": ["r²SCAN and HSE06 on the channel's crystal (4 atoms): 11 s on 16 vCPUs (Intel Xeon).", "melt, quench and vibrations of the glass with PET-MAD, 6 runs (119 atoms): 934 to 1,156 s each on 4 vCPUs (Intel Xeon).", "r²SCAN relaxation of the glass in the DFT code, 6 runs (119 atoms): 106 to 622 s each on 16 vCPUs (AMD EPYC, Intel Xeon).", "levels of the glass in the DFT code, once with HSE06 and twice with dielectric-dependent PBE0, 6 runs (119 atoms): 239 to 442 s each on 16 vCPUs (AMD EPYC, Intel Xeon).", "melt and quench of the insulator on the channel with PET-MAD, 10 runs (301 atoms): 897 to 3,770 s each on 16 vCPUs (AMD EPYC, Intel Xeon).", "r²SCAN relaxation of the stack in the DFT code, 10 runs (391 atoms): 380 to 1,003 s each on 16 vCPUs (AMD EPYC, Intel Xeon)."]}